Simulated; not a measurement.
{"formula": "V2Ni9Pd", "space_group": "P4/mmm", "property": "plasma frequency and Fermi velocity", "method": {"name": "r²SCAN", "program": "The DFT code and BoltzTraP2 26.3.1", "known_error": "In our tests on 28 metals, its plasma frequencies missed the measured ones by 13% in the median and were mostly too high, most of all in the magnets Fe and FeSn, at 1.7 and 2.6 times the measured."}, "notes": ["BoltzTraP2 interpolated the bands from 335 irreducible k-points. The sums over the Fermi surface are at 300 K, without spin–orbit coupling. The plasma frequency is Drude's, unscreened. All electrons are taken to have one mean free path λ, which isn't calculated. Correlations that make electrons heavier are left out.", "These are the figures of the magnetic order that is given, and can change much with that order."], "caution": "The crystal's structure or ground state is in some doubt; see the notes after the results.", "structure": {"cell": {"a": 3.544, "c": 10.611}, "sites": [["V", "2g", 0, 0, 0.3298], ["Ni", "1c", 0.5, 0.5, 0], ["Ni", "2e", 0, 0.5, 0.5], ["Ni", "2h", 0.5, 0.5, 0.339], ["Ni", "4i", 0, 0.5, 0.1779], ["Pd", "1a", 0, 0, 0]], "relaxed_in": "r²SCAN", "starting_structure": "a calculated one from the Alexandria database"}, "values": {"plasma_frequency_eV": 2.41, "rms_fermi_velocity_1e5_m_per_s": 2.22, "resistivity_times_mean_free_path_1e-16_ohm_m2": 21.0, "lowest_plasma_frequency_eV": 1.63, "highest_plasma_frequency_eV": 2.72, "resistivity_times_mean_free_path_along_best_axis_1e-16_ohm_m2": 16.6, "resistivity_times_mean_free_path_along_worst_axis_1e-16_ohm_m2": 45.1}, "ground_state": {"method": "r²SCAN", "program": "dft", "energy_above_hull_meV_per_atom": 34, "magnetic_order": "antiferromagnetic"}, "notes_on_the_results": {"notes": ["The plasma frequency is 2.72 eV in the ab plane and 1.63 along c, with a root mean square of 2.41. On their own k-mesh, these sums have 0.50 states per eV and atom at the Fermi level.", "The resistivity times λ is 16.6 × 10⁻¹⁶ Ω m² in the ab plane and 45.1 along c, with a harmonic mean of 21.0.", "The remaining notes are on the crystal's structure and ground state.", "Only some starts reach its moments, and DFT often gives such a metal moments that the real one lacks, so this one's may not be real."]}, "run_times": {"this_property": ["r²SCAN single point with band energies, 8 runs (24 atoms, 384 k-points, spin-polarised): from 76 s (bands at 60 k-points) to 2.5 min (bands at 160 k-points) on 16 vCPUs (AMD EPYC), summing to 14 min.", "BoltzTraP2, band interpolation and Boltzmann transport, 3 runs (24 atoms, 38 bands): from 7 s (60 irreducible k-points) to 9 s (335 irreducible k-points) on 4 vCPUs (AMD EPYC), summing to 23 s.", "Together these used 3.8 vCPU-hours."]}}